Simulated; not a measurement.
{"formula": "FeMo3S4", "space_group": "P-1", "property": "refractive index and optical absorption", "method": {"name": "r²SCAN by independent particles, moved to HSE06's gap, without excitons, local fields, phonons or spin–orbit coupling", "program": "dft", "known_error": "We have no test on magnets, and in our tests on 54 other crystals with direct gaps over 1.2 eV, it missed the refractive index measured below the gap by 3% on average."}, "notes": ["HSE06 can open a false gap in a magnetic chalcogenide, pnictide or intermetallic compound of V, Cr, Fe, Co or Ni that is really a metal, or make a real gap far too wide: in one of our tests three times the measured one.", "The onsets share the error of HSE06's gap. In our tests on 44 magnetic insulators of 3d metals, HSE06 missed the measured gap, mostly an edge of absorption, by 0.7 eV on average, and was usually too wide.", "The remaining notes are on the crystal's structure and ground state.", "r²SCAN's large moments can open a gap in a chalcogenide or pnictide of Fe, Co or Ni that is really a metal, as FeSe is, though a real gap may also be over twice as wide.", "r²SCAN can choose the wrong magnetic order, or give one to a crystal that really has none.", "r²SCAN puts the magnetic metals Cr, Fe and Co too low in energy beside many of their compounds, so this crystal's energy above the hull may be too high."], "caution": "Some of these results are doubtful; see the notes after them.", "structure": {"cell": {"a": 6.486, "b": 6.517, "c": 6.527, "alpha": 98.12, "beta": 91.66, "gamma": 95.43}, "sites": [["Fe", "2i", -0.0119, 0.1486, 0.4102], ["Mo", "2i", 0.2256, 0.4107, 0.0476], ["Mo", "2i", 0.4163, 0.5376, 0.728], ["Mo", "2i", 0.4558, 0.7765, 0.0989], ["S", "2i", 0.1394, 0.7223, 0.8885], ["S", "2i", 0.2042, 0.187, 0.7122], ["S", "2i", 0.2658, 0.6397, 0.3819], ["S", "2i", 0.3608, 0.1401, 0.2262]], "relaxed_in": "r²SCAN", "starting_structure": "a measured one from the Crystallography Open Database"}, "values": {"refractive_index_at_long_wavelengths": 4.09, "electronic_permittivity": 16.8, "refractive_index_at_589_nm": 3.98, "refractive_index_at_589_nm_by_polarisation": {"at 37° from b": 3.41, "at 21° from c": 4.13, "at 16° from a": 4.35}, "birefringence_at_long_wavelengths": 0.247, "birefringence_at_589_nm": 0.947, "abbe_number": null, "onset_of_direct_absorption_at_1_per_μm_eV": 1.3, "onset_above_band_gap_eV": 0.06, "onset_of_direct_absorption_at_10_per_μm_eV": 1.35, "direct_absorption_at_589_nm_per_μm": 28, "efficiency_of_an_ideal_solar_cell_0.5_μm_thick_by_direct_absorption_percent": 31.2}, "ground_state": {"method": "r²SCAN", "program": "dft", "energy_above_hull_meV_per_atom": 23, "magnetic_order": "antiferromagnetic"}, "notes_on_the_results": {"notes": ["Every transition is moved up by 0.78 eV, which makes the least direct gap 1.30 eV, as in HSE06. The band gap in HSE06 is 1.24 eV, and without phonons nothing is absorbed between the two.", "The transition across r²SCAN's least direct gap is weak: its Kane energy 2|p|²/m is 0.02 eV, as a mean over polarisations. The first transition at that point whose mean Kane energy is 1 eV or more lies 1.85 eV higher. But absorption is strong just above that gap, so the transition across the least direct gap doesn't describe the edge.", "The polarisations' onsets lie close together: their spread, from where one reaches 1 per μm to where all do, is 0.04 eV.", "Up to 8 eV, the mean ε₂, smoothed, has peaks of 12 at 1.9 eV and 16 at 3.4 eV.", "Light of 589 nm lies above the direct gap, so the index there is the real part of a complex one, which we haven't tested and which can change fast with the wavelength. The mean index doesn't rise from 656 nm to 486, where it is 4.43 and 4.20, so it has no Abbe number.", "Sunlight (AM1.5G) offers 37.9 mA/cm² above the band gap of 1.24 eV, of which a film 500 nm thick on a mirror, with no reflection at its front, absorbs 35.7 by direct transitions. With only the radiative loss of a perfect absorber with that gap, a film's efficiency would be 31.2%. That is as uncertain as the absorption near the edge.", "The shift exceeds the gap that it corrects, so the strength of the absorption near the edge is uncertain. Where that absorption is strong, the index is uncertain too, even at long wavelengths. In a magnet one shift for all transitions is crude, and those within an ion's own shell, which colour many such crystals, are missing."]}, "run_times": {"this_property": ["HSE06 single point with band energies (32 atoms, 16 k-points, bands at 10 k-points, spin-polarised): 13 min on 32 vCPUs (AMD EPYC).", "r²SCAN single point with independent-particle optics, 2 runs (32 atoms, 72 k-points, spin-polarised): 87 s (1 k-point for the optics, 123 empty bands) and 72 min (189 empty bands) on 16 vCPUs (AMD EPYC).", "Together these used 27 vCPU-hours."]}}